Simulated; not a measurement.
{"formula": "Li2CaTa2O7", "space_group": "Pnma", "property": "band gap", "method": {"name": "HSE06, without phonons or spin–orbit coupling, but for the values that name the coupling", "program": "dft"}, "notes": ["HSE06's band edges were sought on its k-mesh, at points where the ground state's bands lie at or near their edges, and where its own levels pointed to a narrower gap. So a place that symmetry doesn't fix is usually taken from those bands, and is only rough.", "The change that spin–orbit coupling makes to the gap is from HSE06 made self-consistent with it.", "Coordinates of k are in the reciprocal axes of the conventional cell."], "structure": {"cell": {"a": 5.516, "b": 18.186, "c": 5.446}, "sites": [["Li", "8d", 0.0101, 0.0122, 0.2478], ["Ca", "4c", 0.2044, 0.25, 0.9985], ["Ta", "8d", 0.2399, 0.1375, 0.5013], ["O", "4c", 0.2713, 0.25, 0.4204], ["O", "8d", 0.0309, 0.665, 0.2824], ["O", "8d", 0.0423, 0.1311, 0.2073], ["O", "8d", 0.2425, 0.0361, 0.5496]], "relaxed_in": "r²SCAN", "starting_structure": "a calculated one from the Materials Project"}, "values": {"band_gap_eV": 4.55, "gap_type": "indirect, but nearly direct", "valence_top_at": "near k = (0, 0, 0.1)", "conduction_bottom_at": "Γ", "least_direct_gap_eV": 4.56, "least_direct_gap_at": "Γ", "band_gap_with_spin_orbit_eV": 4.53, "least_direct_gap_with_spin_orbit_eV": 4.55}, "ground_state": {"method": "r²SCAN", "program": "dft", "energy_above_hull_meV_per_atom": 0, "band_gap_eV": 3.51, "band_gap_with_spin_orbit_eV": 3.48, "magnetic_order": "none"}, "notes_on_the_results": {"notes": ["At their nearest, the two edges' k-points lie 0.12 Å⁻¹ apart."], "on_the_method": {"known_error": "In our tests on 35 oxides of early transition metals to which it gave over 4 eV, HSE06's gap was always wider than the measured one, mostly an edge of absorption, by 1.0 eV on average."}}, "run_times": {"this_property": ["HSE06 single point with band energies, 2 runs (48 atoms): 29 s (9 k-points, bands at 1 k-point) and 64 s (12 k-points, bands at 8 k-points) on 16 vCPUs (AMD EPYC).", "HSE06+SOC single point with band energies (48 atoms, 9 k-points, bands at 1 k-point): 79 s on 32 vCPUs (AMD EPYC).", "Together these used 67 vCPU-minutes."]}}